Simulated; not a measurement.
{"formula": "VNi5Cu2", "space_group": "I4/mmm", "property": "relaxed structure and formation energy", "method": {"name": "r²SCAN", "program": "dft", "known_error": "On alloys and other crystals with few anions or none in our tests, it missed measured formation enthalpies by 0.05 eV per atom and volumes by 1.5% on average. Its competing phases and elements may have used any of our builds. Put on one zero, their energies agreed within 0.13 meV per atom in nine of ten, but about one magnetic run in fifty ended in another state."}, "notes": ["A learned potential took the relaxation's first steps, and DFT finished it. No distortion of lower symmetry was looked for, except any that an order of spins or orbitals brings, so the crystal may be unstable against one.", "The hull is built from a list of measured and predicted phases of these elements, in the same method. Most of those were relaxed by a learned potential and then loosely by DFT, which in a few left the potential's cell as it was.", "In our tests the cohesive energies of 22 transition metals missed by 0.4 eV per atom on average, and a compound carries its elements' errors in proportion.", "The states at the Fermi level are averaged over about 0.1 eV.", "A label such as Ni1 counts that element's sites, in the structure's order.", "The formation energy is relative to bcc V, ferromagnetic fcc Ni and fcc Cu.", "Our list of phases has no other structure of this formula, so none was compared."], "values": {"formation_energy_eV_per_atom": -0.091, "energy_above_hull_meV_per_atom": 21, "cohesive_energy_eV_per_atom": 4.56, "band_gap_eV": 0.0, "states_at_fermi_level_per_eV_per_atom": 0.52, "unenhanced_sommerfeld_coefficient_mJ_per_K2_per_mol_of_atoms": 1.23, "density_g_per_cm3": 9.0, "volume_Å3_per_atom": 10.87, "magnetic_order": "none", "dimensions_of_bonding": 3, "is_polar": false, "nearest_neighbours_Å": {"Ni–Ni": 2.45, "V–Ni": 2.45, "Ni–Cu": 2.49}, "neighbours": {"V": "12 Ni (8 at 2.45 and 4 at 2.51 Å) [cuboctahedron]", "Ni1": "8 Ni at 2.45 Å and 4 V at 2.51 Å [cuboctahedron]", "Ni2": "2 V at 2.45 Å, 6 Ni (2 at 2.45 and 4 at 2.51 Å) and 4 Cu (2 at 2.49 and 2 at 2.52 Å) [cuboctahedron]", "Cu": "8 Ni (4 at 2.49 and 4 at 2.52 Å) and 4 Cu at 2.51 Å [cuboctahedron]"}, "shortest_distances_of_other_pairs_Å": {"V–Cu": 3.46, "V–V": 3.56}, "lowest_mixture_of_other_formulas": [{"formula": "VNi3", "space_group": "I4/mmm", "share_of_atoms": 0.5, "formation_energy_eV_per_atom": -0.223, "structure_is_from": "the Materials Project"}, {"formula": "Cu", "share_of_atoms": 0.25}, {"formula": "Ni", "share_of_atoms": 0.25}], "energy_above_that_mixture_meV_per_atom": 21}, "structure": {"cell": {"a": 3.555, "c": 13.764}, "sites": [["V", "2a", 0, 0, 0], ["Ni", "2b", 0, 0, 0.5], ["Ni", "8g", 0, 0.5, 0.1223], ["Cu", "4e", 0, 0, 0.2516]], "relaxed_in": "r²SCAN", "before_relaxation": {"source": "a calculated one from the Alexandria database", "space_group": "I4/mmm", "cell": {"a": 3.59, "c": 14.012}, "sites": [["V", "2a", 0, 0, 0], ["Ni", "2b", 0, 0, 0.5], ["Ni", "8g", 0, 0.5, 0.122], ["Cu", "4e", 0, 0, 0.2517]]}}, "notes_on_the_results": {"notes": ["The relaxed crystal is itself among the listed phases, one from Alexandria.", "No lower state came from starting with parallel or opposed spins."]}, "run_times": {"relaxation_and_ground_state": ["The learned potential PET-OMat, first guess at the structure, which DFT may not use (8 atoms): 7 s on 4 vCPUs (AMD EPYC).", "r²SCAN single point, 12 runs: from 6 s (8 atoms, 392 k-points, light settings) to 34 s (8 atoms, 400 k-points, spin-polarised, light settings) on 4 vCPUs, summing to 3.0 min.", "r²SCAN relaxation (8 atoms, 512 k-points, 7 steps): 11 s on 4 vCPUs (AMD EPYC 9R45).", "r²SCAN single point with band energies (8 atoms, 512 k-points, bands at 223 k-points): 12 s on 4 vCPUs (AMD EPYC 9R45).", "Together these used 14 vCPU-minutes."]}}